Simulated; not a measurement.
{"formula": "MgAu5As", "space_group": "P4/mmm", "property": "Mössbauer parameters", "of": {"nucleus": "197Au"}, "method": {"name": "r²SCAN", "program": "dft", "known_error": "Those of linear gold(I) were 11 to 38% too small, and those of square-planar gold(III) up to 1.9 mm/s off, most of all where the measured one is near zero."}, "notes": ["Spin–orbit coupling is left out, which can move the gradients at and beside Au. In our tests it moved some heavy elements' by next to nothing, and Bi's in Bi₂Se₃ by over half."], "caution": "Some of these results are doubtful; see the notes after them.", "values": {"sites": {"Au1": {"isomer_shift_mm_per_s": null, "quadrupole_splitting_mm_per_s": -0.55, "Vzz_1e21_V_per_m2": -5.22, "asymmetry": 0, "Vzz_axis": "along c"}, "Au2": {"isomer_shift_mm_per_s": null, "quadrupole_splitting_mm_per_s": -0.94, "Vzz_1e21_V_per_m2": -8.36, "asymmetry": 0.6, "Vzz_axis": "at right angles to c"}}}, "structure": {"cell": {"a": 4.154, "c": 7.537}, "sites": [["Mg", "1a", 0, 0, 0], ["Au", "1c", 0.5, 0.5, 0], ["Au", "4i", 0, 0.5, 0.2642], ["As", "1d", 0.5, 0.5, 0.5]], "relaxed_in": "r²SCAN", "starting_structure": "a calculated one from the Alexandria database"}, "ground_state": {"method": "r²SCAN", "program": "dft", "energy_above_hull_meV_per_atom": 115, "magnetic_order": "none"}, "notes_on_the_results": {"notes": ["The parameters are for atoms at rest. Velocities are for the γ ray of 77.3 keV. The splitting has the sign of eQVzz, for the ground level's tabulated quadrupole moment Q of +547 mb (Stone, IAEA, INDC(NDS)-0833, 2021). A site's number counts its element's sites in the structure's order.", "At Au1 the isomer shift comes out as +0.96 mm/s.", "At Au1, a coarser mesh of k-points changes the quadrupole splitting by 0.03 mm/s.", "At Au2 the isomer shift comes out as +1.32 mm/s.", "At Au2, a coarser mesh of k-points changes the quadrupole splitting by 0.05 mm/s.", "By Löwdin's projections in the DFT code, Au1's d orbitals hold 9.76 electrons, and dxy + dx²−y² − (dxz + dyz)/2 − dz² is +0.02, with z along the axis of Vzz; Au2's d orbitals hold 9.73 electrons, and dxy + dx²−y² − (dxz + dyz)/2 − dz² is +0.05, with z along the axis of Vzz. These counts move charge from anions to cations, so they compare only between sites with like neighbours, and to about 0.03 electron. A positive imbalance makes Vzz more positive, but uneven p orbitals, which aren't counted, often outweigh it.", "The isomer shift is against a source in Pt, from the density at the nucleus by a straight line that is fitted to the measured shifts of 12 sites. It misses those by nearly a fifth of their range, so the shift isn't given as a value."]}, "run_times": {"this_property": ["r²SCAN single point with electric field gradients (7 atoms, 3,072 k-points): 2.6 min on 4 vCPUs (Intel Xeon).", "r²SCAN single point with electric field gradients on a coarser k-mesh as a check (7 atoms, 1,440 k-points): 52 s on 4 vCPUs (Intel Xeon).", "r²SCAN single point (7 atoms, 648 k-points): 21 s on 4 vCPUs (AMD EPYC).", "Together these used 15 vCPU-minutes."]}}